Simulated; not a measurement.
{"formula": "PdSe2O5", "space_group": "C2/c", "property": "electronic permittivity and Born charges", "method": {"name": "HSE06 perturbation theory, with the ions held, on the structure from r²SCAN+rVV10", "program": "dft", "known_error": "In our tests of HSE06 on 19 crystals without moments, the electronic permittivity was typically 2% from the measured one, and at worst 35% too low."}, "notes": ["The indices and the reflectance, at normal incidence, hold well below the gap and above the vibrations, and the polarisability is by Clausius and Mossotti's relation. A single permittivity is a mean over directions, and the single index and the reflectance follow from the mean electronic permittivity. The principal indices are listed lowest first, and the birefringence is their spread.", "Tensors have x along a and y in the plane of a and b, and a Born tensor is that of the atom at its site's listed position, with a row for each direction of the field. An element's sites are numbered in the structure's order.", "The structure's stability wasn't tested in HSE06.", "The remaining notes are on the crystal's structure and ground state.", "In our tests on compounds of Rh, Ir, Pd, Pt or Au with oxygen or a halogen, the gap in r²SCAN+rVV10 was typically 30 to 50% narrower than HSE06's, which may itself be too wide."], "caution": "Some of these results are doubtful; see the notes after them.", "values": {"electronic_permittivity": 3.89, "refractive_index": 1.97, "principal_refractive_indices": [1.929, 1.957, 2.029], "birefringence": 0.1, "reflectance_below_the_gap": 0.107, "electronic_polarisability_Å3_per_formula_unit": 13.4, "electronic_permittivity_tensor": [[3.72, 0, -0.04], [0, 3.83, 0], [-0.04, 0, 4.11]], "born_charges_e": [{"site": "Pd", "mean": 1.63, "tensor": [[1.54, -0.51, 0.17], [-0.17, 2.48, 0.4], [0.24, 1.07, 0.87]]}, {"site": "Se", "mean": 3.06, "tensor": [[2.87, -0.91, -0.13], [-0.57, 2.32, -0.06], [-0.27, -0.36, 3.98]]}, {"site": "O1", "mean": -1.61, "tensor": [[-2.65, 0, -0.56], [0, -1.02, 0], [-0.54, 0, -1.17]]}, {"site": "O2", "mean": -1.48, "tensor": [[-0.8, 0.31, 0.3], [-0.39, -1.59, -0.51], [-0.3, -1.07, -2.06]]}, {"site": "O3", "mean": -1.58, "tensor": [[-1.52, -0.27, 0.02], [-0.64, -1.46, 0.07], [0.72, 1.05, -1.77]]}]}, "structure": {"cell": {"a": 12.172, "b": 5.598, "c": 7.065, "beta": 107.59}, "sites": [["Pd", "4a", 0, 0, 0], ["Se", "8f", 0.1397, 0.4115, 0.3208], ["O", "4e", 0, 0.5509, 0.25], ["O", "8f", 0.1296, 0.2299, 0.1266], ["O", "8f", 0.1292, 0.2314, 0.5076]], "relaxed_in": "r²SCAN+rVV10", "starting_structure": "a measured one from the Crystallography Open Database"}, "ground_state": {"method": "r²SCAN+rVV10", "program": "dft", "energy_above_hull_meV_per_atom": 0, "magnetic_order": "none"}, "notes_on_the_results": {"notes": ["Where the gap without exact exchange is narrow or closed, as it is here, HSE06's electronic permittivity can be far off."]}, "run_times": {"this_property": ["HSE06 single point (16 atoms, 36 k-points): 20 s on 16 vCPUs (AMD EPYC).", "HSE06 DFPT permittivity and Born charges with their ground state (16 atoms, 36 k-points): 9.3 min on 16 vCPUs (AMD EPYC).", "Together these used 2.6 vCPU-hours."]}}